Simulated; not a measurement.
{"formula": "Ge4SeS3", "space_group": "Pm", "property": "Seebeck coefficient against doping and temperature", "of": {"carriers": "holes"}, "method": {"name": "Boltzmann equation at a constant relaxation time, on r²SCAN's bands with spin–orbit coupling and without rVV10", "program": "The DFT code and BoltzTraP2 26.3.1", "known_error": "In our tests on 18 doped crystals with gaps under 1 eV in r²SCAN, it missed 76 measured coefficients by 24 μV/K in the median, and nine in ten by under 100. Our checks add no k-points between the lines that a note describes, so a value can occasionally be off by several times what they show, above all where many bands cross near an edge, as in a supercell."}, "notes": ["Each mass is that of one parabolic band with as many holes and the same conductivity or Seebeck coefficient. Those are of the holes alone, and count the undoped crystal's own among them.", "While one sign of carrier conducts, the coefficient depends on how the relaxation time changes with energy, and not on its length. The second set of values has scattering in proportion to the density of states, which in doped crystals missed measurements by more, nearly always falling short, and sometimes had the wrong sign.", "Doping only moves the Fermi level in the static crystal's bands, which is crude at 10²¹ per cm³. Phonon drag and polarons are left out, and whether the crystal can be so doped or so heated isn't calculated."], "caution": "Some of these results are doubtful; see the notes after them.", "structure": {"cell": {"a": 4.626, "b": 3.655, "c": 10.96, "beta": 90.07}, "sites": [["Ge", "1a", 0, 0, 0], ["Ge", "1a", 0.4955, 0, 0.3824], ["Ge", "1b", -0.0785, 0.5, 0.4843], ["Ge", "1b", 0.4126, 0.5, 0.8984], ["Se", "1a", 0.7201, 0, 0.8028], ["S", "1a", 0.2169, 0, 0.5641], ["S", "1b", 0.1998, 0.5, 0.3031], ["S", "1b", 0.6994, 0.5, 0.0768]], "relaxed_in": "r²SCAN+rVV10", "starting_structure": "a calculated one from the Open Quantum Materials Database"}, "values": {"net_doping_per_cm3": [1e+18, 1e+19, 1e+20, 1e+21], "seebeck_coefficient_microvolt_per_K": {"300 K": [506, 314, 153, 67], "600 K": [639, 445, 259, 112], "900 K": [268, 498, 318, 144]}, "seebeck_coefficient_with_scattering_by_density_of_states_microvolt_per_K": {"300 K": [405, 216, 77, 40], "600 K": [531, 340, 163, 74], "900 K": [-68, 387, 233, 105]}, "seebeck_coefficient_by_axis_microvolt_per_K": {"best conducting": {"300 K": [492, 299, 134, 72], "600 K": [662, 468, 280, 119], "900 K": [251, 514, 334, 152]}, "second": {"300 K": [524, 332, 173, 57], "600 K": [612, 417, 232, 99], "900 K": [304, 475, 294, 130]}, "third": {"300 K": [502, 312, 159, 65], "600 K": [638, 444, 257, 102], "900 K": [162, 484, 308, 127]}}, "conductivity_over_relaxation_time_1e18_per_ohm_m_s": {"300 K": [0.064, 0.63, 5.7, 47], "600 K": [0.054, 0.53, 5.2, 46], "900 K": [0.11, 0.5, 4.8, 44]}, "conductivity_over_relaxation_time_by_axis_1e18_per_ohm_m_s": {"best conducting": {"300 K": [0.1, 1.0, 8.4, 88], "600 K": [0.085, 0.85, 8.5, 87], "900 K": [0.19, 0.87, 8.5, 85]}, "second": {"300 K": [0.085, 0.84, 8.3, 48], "600 K": [0.072, 0.71, 6.6, 47], "900 K": [0.12, 0.58, 5.5, 44]}, "third": {"300 K": [0.0049, 0.047, 0.42, 3.6], "600 K": [0.0041, 0.04, 0.39, 3.4], "900 K": [0.0085, 0.037, 0.35, 3.1]}}, "undoped_seebeck_coefficient_microvolt_per_K": {"600 K": -47, "900 K": -23}, "undoped_seebeck_coefficient_with_scattering_by_density_of_states_microvolt_per_K": {"600 K": -371, "900 K": -292}, "undoped_seebeck_coefficient_by_axis_microvolt_per_K": {"best conducting": {"600 K": -143, "900 K": -47}, "second": {"600 K": 110, "900 K": 29}, "third": {"600 K": 13, "900 K": -160}}, "undoped_conductivity_over_relaxation_time_1e18_per_ohm_m_s": {"600 K": 0.0039, "900 K": 0.099}, "undoped_conductivity_over_relaxation_time_by_axis_1e18_per_ohm_m_s": {"best conducting": {"600 K": 0.0072, "900 K": 0.18}, "second": {"600 K": 0.0043, "900 K": 0.1}, "third": {"600 K": 0.00027, "900 K": 0.0083}}, "undoped_carriers_of_each_sign_per_cm3": {"600 K": 3.3e+16, "900 K": 9.1e+17}, "fermi_level_below_the_valence_band_top_eV": {"300 K": [-0.08, -0.02, 0.06, 0.22], "600 K": [-0.23, -0.11, 0.02, 0.21], "900 K": [-0.38, -0.24, -0.05, 0.18]}, "conductivity_mass_in_electron_masses": {"300 K": [0.44, 0.45, 0.5, 0.6], "600 K": [0.53, 0.53, 0.55, 0.62], "900 K": [0.58, 0.58, 0.59, 0.64]}, "seebeck_mass_in_electron_masses": {"300 K": [1.1, 1.1, 1.4, 2.3], "600 K": [1.6, 1.6, 1.7, 2.1], "900 K": [1.8, 1.8, 1.8, 1.9]}, "highest_power_factor_over_relaxation_time_1e10_W_per_m_K2_s": {"300 K": 21, "600 K": 58, "900 K": 92}, "doping_at_that_power_factor_per_cm3": {"300 K": 9e+20, "600 K": 8e+20, "900 K": 9e+20}, "seebeck_coefficient_at_that_power_factor_microvolt_per_K": {"300 K": 72, "600 K": 126, "900 K": 150}, "with_a_coefficient_of_at_least_100_microvolt_per_K": {"highest_power_factor_over_relaxation_time_1e10_W_per_m_K2_s": {"300 K": 17}, "doping_at_that_power_factor_per_cm3": {"300 K": 3e+20}, "seebeck_coefficient_at_that_power_factor_microvolt_per_K": {"300 K": 101}}, "gap_of_these_bands_eV": 0.8}, "ground_state": {"method": "r²SCAN+rVV10", "program": "dft", "energy_above_hull_meV_per_atom": 74, "magnetic_order": "none"}, "notes_on_the_results": {"notes": ["The undoped crystal's own electrons and holes change the coefficient by 10 μV/K or more up to 10¹⁹ per cm³ at 900 K, and the second set's often at heavier doping and lower temperature too. Those values hang on the gap, and on giving electrons and holes the same relaxation time. r²SCAN usually makes a gap too narrow. HSE06 gives these bands a gap of 1.05 eV.", "The bands have a gap of 0.80 eV, against a gap of 0.82 eV without spin–orbit coupling.", "Within 0.3 eV of their top, the valence bands have maxima at a point near k = (0.4, 0, 0.11) (2 valleys, in one spin–orbit branch), at a point near k = (0.4, 0, 0.06) (2 valleys, in one spin–orbit branch, 0.03 eV lower), at a point near k = (0, 0.21, 0) (2 valleys, in one spin–orbit branch, 0.08 eV lower), at a point near k = (0, 0.21, 0) (2 valleys, in one spin–orbit branch, 0.12 eV lower) and further off at other points. Here k is in the reciprocal axes of the conventional cell. Valleys with a barrier of under 15 meV between them count as one. Where the coupling parts the spins, a valley that is named for a point may lie beside it. Where two bands cross, the interpolation can make the crossing look like a valley.", "The sums count the calculated bands' states within 1.2 eV of the band edges, with BoltzTraP2's limit on the Fermi function's argument (fd._FD_XMAX) set to 60. For the second set, our script finds the mean squared velocity at each energy in bins of 0.005 meV, on up to eight randomly shifted k-meshes.", "BoltzTraP2 interpolated the bands from 1,947 k-points that symmetry leaves distinct, and misses further points near the edges by about 1 meV. The crystal's lattice planes lie up to 11.0 Å apart, so each k-point near a band edge was put on a line of 16 across the zone, at right angles to those planes. As a check, the sums were repeated with lines of half as many, and with a Fourier series that is smoother from one line to the next, each time with other random shifts. That changes the given tables of Seebeck coefficients and conductivities by 2% or less, with a coefficient's size taken as at least 86 μV/K and at most 500.", "The undoped values hang on the gap, and the coefficient above all on the assumption that electrons and holes have the same relaxation time. At 600 K they hold only for a perfect crystal, since a real one's defects can outnumber so few carriers. At 300 K so few carriers cross the gap that they aren't given.", "The values without an axis are for grains of all orientations side by side. In so low a symmetry the axes are the conductivity's principal ones, which are found anew at each doping and temperature. It can conduct under 5% as well along the third as it does at best, so the coefficient there is of little use, and a few carriers of the other sign can set it.", "The highest power factor is sought among the dopings of 10¹⁷ to 10²¹ per cm³ that give the coefficient the carriers' own sign, and leave the Fermi level within 0.5 eV of the gap. At 300 K its coefficient is under 100 μV/K in size, so the carriers' own conduction of heat would leave a poor thermoelectric.", "The remaining notes are on the crystal's structure and ground state.", "The crystal's relaxation moved far from the starting structure.", "At its size, the gap in r²SCAN+rVV10 is typically 20 to 40% too narrow, by our tests, and can be under half the real one."]}, "run_times": {"this_property": ["r²SCAN single point, 2 runs (8 atoms): 6 s (60 k-points) and 19 s (192 k-points) on 4 vCPUs.", "r²SCAN single point with band energies (8 atoms, 120 k-points, bands at 219 k-points): 14 s on 16 vCPUs (AMD EPYC).", "r²SCAN single point with band energies, 3 runs (8 atoms, 120 k-points): from 9 s (bands at 10 k-points) to 14 s (bands at 49 k-points) on 4 vCPUs (AMD EPYC), summing to 34 s.", "r²SCAN+SOC single point with band energies, 4 runs (8 atoms, 100 k-points): from 27 s (bands at 64 k-points) to 64 s (bands at 192 k-points) on 16 vCPUs (AMD EPYC), summing to 3.3 min.", "r²SCAN+SOC single point with band energies, 6 runs (8 atoms, 100 k-points): from 3.1 min (bands at 231 k-points) to 5.2 min (bands at 230 k-points) on 4 vCPUs (Intel Xeon), summing to 23 min.", "BoltzTraP2, band interpolation and Boltzmann transport (8 atoms, 16 bands, 1,947 irreducible k-points): 1.7 min on 16 vCPUs (AMD EPYC).", "BoltzTraP2, band interpolation and Boltzmann transport, 2 runs (8 atoms, 16 bands): 85 s (1,947 irreducible k-points) and 1.7 min (1,151 irreducible k-points) on 4 vCPUs (AMD EPYC).", "BoltzTraP2, band interpolation and search for valleys (8 atoms, 16 bands, 569 irreducible k-points): 26 s on 4 vCPUs (Intel Xeon).", "Together these used 3.2 vCPU-hours."]}}